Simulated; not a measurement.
{"formula": "OsOCl4", "space_group": "P2_1/c", "property": "Bader charges", "method": {"name": "r²SCAN+rVV10, with Bader's analysis of the density", "program": "our DFT code", "known_error": "In our tests on over 100 crystals, our DFT code's and VASP's mean charges of an element differed by 0.01 e in the median, and by about 0.3 e at most, in perchlorates, where our DFT code's match a calculation with all the electrons."}, "notes": ["A Bader charge is not an oxidation state: in a salt it's usually smaller, and in an alloy it also counts how the atoms share the space.", "Our own script averages the atoms' charges, and gives any maximum of the density on a bond between two like atoms of a non-metal or metalloid to those atoms.", "The values leave out spin–orbit coupling."], "caution": "The crystal's structure or ground state is in some doubt; see the notes after the results.", "structure": {"cell": {"a": 9.124, "b": 5.539, "c": 11.807, "beta": 108.98}, "sites": [["Os", "4e", 0.2302, 0.1073, 0.4683], ["O", "4e", 0.0984, 0.2067, 0.9856], ["Cl", "4e", 0.1029, 0.6826, 0.838], ["Cl", "4e", 0.2699, 0.6867, 0.1081], ["Cl", "4e", 0.3003, 0.2486, 0.3144], ["Cl", "4e", 0.4621, 0.2475, 0.0853]], "relaxed_in": "r²SCAN+rVV10", "starting_structure": "a calculated one from the Materials Project"}, "values": {"mean_charges_e": {"Os": 1.93, "O": -0.56, "Cl": -0.34}, "mean_basin_volumes_Å3": {"Os": 13.5, "O": 16.2, "Cl": 27.8}}, "ground_state": {"method": "r²SCAN+rVV10", "program": "our DFT code", "energy_above_hull_meV_per_atom": 23, "magnetic_order": "none"}, "notes_on_the_results": {"notes": ["The remaining notes are on the crystal's structure and ground state.", "The crystal lies 23 meV per atom above another structure of this formula, one built by analogy with a form of UOCl₄, in space group I4/m.", "In our tests on crystals of molecules, so narrow a gap in r²SCAN+rVV10 was typically 25 to 40% narrower than HSE06's."]}, "run_times": {"this_property": ["Our DFT code, r²SCAN+rVV10 single point with Bader charges (24 atoms, 72 k-points): 22 s on 16 vCPUs (AMD EPYC)."]}}